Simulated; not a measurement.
{"formula": "RbHgGa2I8", "space_group": "P-3", "property": "effective masses", "method": {"name": "r²SCAN+rVV10 without spin–orbit coupling or phonons, as the bare bands' conductivity masses, averaged over each edge's carriers at 300 K", "program": "The DFT code and BoltzTraP2 26.3.1", "known_error": "We have no test on magnets or on bands as narrow as its holes', whose masses depend strongly on the functional, and whose real carriers often hop as small polarons."}, "notes": ["A carrier's mass is the harmonic mean over directions.", "The distance to the next band is the least at one k-point, among the states within 0.1 eV of the edge.", "Spin–orbit coupling on its heavy atoms can change the masses markedly.", "The moments are held in their order, which a real crystal may have lost at 300 K. Another order, even of nearly the same energy, can halve or double a heavy mass.", "The remaining notes are on the crystal's structure and ground state.", "r²SCAN+rVV10 can choose the wrong magnetic order, or give one to a crystal that really has none."], "caution": "Some of these results are doubtful; see the notes after them.", "values": {"electron_mass_mₑ": 0.49, "electron_masses_by_direction_mₑ": {"in the ab plane": 0.77, "along c": 0.29}, "electron_density_of_states_mass_mₑ": 0.45, "effective_density_of_conduction_states_at_300_K_per_cm3": 7.5e+18, "distance_to_the_next_conduction_band_of_its_spin_eV": 1.53, "hole_mass_mₑ": 3.3, "hole_masses_by_direction_mₑ": {"in the ab plane": 2.6, "along c": 6.5}, "hole_density_of_states_mass_mₑ": 7.0, "effective_density_of_valence_states_at_300_K_per_cm3": 4.6e+20, "distance_to_the_next_valence_band_of_its_spin_eV": 1.31}, "structure": {"cell": {"a": 7.326, "c": 10.699}, "sites": [["Rb", "1a", 0, 0, 0], ["Hg", "1b", 0, 0, 0.5], ["Ga", "2d", "1/3", "2/3", 0.2378], ["I", "2d", "1/3", "2/3", -0.0007], ["I", "6g", -0.0062, 0.342, 0.3139]], "relaxed_in": "r²SCAN+rVV10", "starting_structure": "a calculated one from the Alexandria database"}, "ground_state": {"method": "r²SCAN+rVV10", "program": "dft", "energy_above_hull_meV_per_atom": 72, "magnetic_order": "antiferromagnetic", "kind_of_order_is_decided_in_this_method": false}, "notes_on_the_results": {"notes": ["The gap of these bands, 0.16 eV, is well under HSE06's, 0.52, so a light band's mass is probably too light.", "The magnetic cell is twice as large as the crystal's primitive cell. That folds the bands, so the next band can be the same one, brought from another wavevector.", "The remaining notes are on the crystal's structure and ground state.", "The ground state's band edges weren't searched for again with spin–orbit coupling, so its gap with that may be too wide.", "In r²SCAN+rVV10, a gap as narrow as this crystal's is often half the real one, or less."]}, "run_times": {"this_property": ["r²SCAN+rVV10 single point with band energies, 7 runs (24 atoms, 96 k-points, spin-polarised): from 66 s (bands at 16 k-points) to 14 min (bands at 320 k-points) on 16 vCPUs, summing to 38 min.", "BoltzTraP2, band interpolation and Boltzmann transport (24 atoms, 4 bands, 383 irreducible k-points): 6 s on 4 vCPUs (AMD EPYC).", "Together these used 10 vCPU-hours."]}}